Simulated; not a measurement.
{"formula": "La3GdZr4O14", "space_group": "R-3m", "property": "Mössbauer parameters", "of": {"nucleus": "155Gd"}, "method": {"name": "r²SCAN", "program": "dft", "known_error": "In our tests its isomer shifts missed 17 measured ones by 0.02 mm/s on average, of a range of 0.7."}, "notes": ["The parameters are for atoms at rest. Velocities are for the γ ray of 86.5 keV. The coupling is eQVzz, for the ground level's tabulated quadrupole moment Q of +1270 mb (Stone, IAEA, INDC(NDS)-0833, 2021).", "The isomer shift is against a source in SmPd₃, from the density at the nucleus by a straight line that is fitted to the measured shifts of 17 sites. Thirteen of those sites are in closely related silicides, and none is in an oxide. In our tests on three metals, Vzz was 0.4 to 1.6 times the measured one.", "Spin–orbit coupling is left out, which can move the gradients at and beside Gd. In our tests it moved some heavy elements' by next to nothing, and Bi's in Bi₂Se₃ by over half.", "The gradients are those of the magnetic state, whose order, uneven filling of the orbitals or slight distortion can give a site a gradient or an asymmetry that the structure's symmetry forbids.", "The remaining notes are on the crystal's structure and ground state.", "The gap in r²SCAN is typically 20 to 30% too narrow, by our tests.", "r²SCAN can choose the wrong magnetic order, or give one to a crystal that really has none."], "caution": "The crystal's structure or ground state is in some doubt; see the notes after the results.", "values": {"sites": {"Gd": {"isomer_shift_mm_per_s": 0.64, "quadrupole_coupling_mm_per_s": -12.46, "Vzz_1e21_V_per_m2": -28.3, "asymmetry": 0, "Vzz_axis": "along c (towards a neighbouring O)"}}}, "structure": {"cell": {"a": 7.605, "c": 18.629}, "sites": [["La", "9d", 0.5, 0, 0.5], ["Gd", "3a", 0, 0, 0], ["Zr", "3b", 0, 0, 0.5], ["Zr", "9e", 0.5, 0, 0], ["O", "6c", 0, 0, 0.1206], ["O", "18h", 0.1386, 0.8614, 0.4443], ["O", "18h", 0.1397, 0.8603, 0.6935]], "relaxed_in": "r²SCAN", "starting_structure": "a guess, made by putting other elements into another crystal's structure, and relaxing or resizing it with learned potentials"}, "ground_state": {"method": "r²SCAN", "program": "dft", "energy_above_hull_meV_per_atom": 6, "magnetic_order": "ferromagnetic", "kind_of_order_is_decided_in_this_method": false}, "notes_on_the_results": {"notes": ["No hyperfine field is given, since in our tests at Eu and Gd its contact part was 3 to 8 times the whole measured field.", "The remaining notes are on the crystal's structure and ground state.", "The magnetic order is undecided, since the lowest states are too close to rank with confidence. The spins lie 7.6 Å or more apart and hardly couple, so they would be paramagnetic at all but the lowest temperatures.", "The gap depends on the order: in r²SCAN and on the same k-points, another state, with opposed spins and no net moment, has a gap that is 0.05 eV wider."]}, "run_times": {"this_property": ["r²SCAN single point with electric field gradients (22 atoms, 128 k-points, spin-polarised): 28 s on 16 vCPUs (Intel Xeon)."]}}